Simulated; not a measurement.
{"formula": "MnVO4", "space_group": "C2/m", "property": "magnetocrystalline anisotropy and orbital moments", "method": {"name": "r²SCAN with spin–orbit coupling, in the projected form, by second variation", "program": "dft", "known_error": "Our tests hardly cover such a crystal, and so don't give its error. r²SCAN has no unique form for spins that can tilt. On 60 random magnets with small cells, in the DFT code but with older PAW data and coarser k-meshes, the spin–orbit part in its multicollinear form, which we trust less, differed from the projected form's by a median of 21%, and had the other sign for 6. In the projected form, second variation came within 10% of self-consistent runs for 56 of the 58 of those that had both."}, "notes": ["In the calculated order, spins are opposed in all of the Mn–Mn pairs at 3.25 Å and in none at 3.69 Å. The real crystal's pattern can be another.", "None of the insulators with first-row d³ or high-spin d⁵ ions that we set against measurement had a measured anisotropy over 0.3 meV per magnetic atom. Where the calculated one was larger, PBE and r²SCAN have differed by as much as a factor of two or three.", "The anisotropy is for 0 K, and includes the dipolar energy. We haven't tested the orbital moments against measurements.", "The remaining notes are on the crystal's structure and ground state.", "In our tests on oxides, the gap in r²SCAN with a U missed measured ones by 0.5 eV on average, and was about as often too wide as too narrow.", "r²SCAN+U can choose the wrong magnetic order, or give one to a crystal that really has none."], "caution": "Some of these results are doubtful; see the notes after them.", "structure": {"cell": {"a": 11.567, "b": 3.694, "c": 6.96, "beta": 106.25}, "sites": [["Mn", "4i", 0.2046, 0, 0.3011], ["V", "4i", 0.1021, 0, 0.7422], ["O", "4i", 0.0507, 0, 0.3485], ["O", "4i", 0.1324, 0, 0.9835], ["O", "4i", 0.2596, 0, 0.6657], ["O", "4i", 0.3696, 0, 0.3002]], "relaxed_in": "r²SCAN+U (U = 1.7 eV on Mn and 1 eV on V)", "starting_structure": "a calculated one from the Alexandria database"}, "values": {"anisotropy_constant_MJ_per_m3": 1.27, "anisotropy_energy_meV_per_magnetic_atom": 0.57, "easy_axis": "[0.20 0 1]", "hard_axis": "[1 0 −0.09]", "direction_is_clear_of_the_known_error": null, "orbital_moments_μB": {"spins along [0.20 0 1]": {"Mn": -0.021, "V": -0.002}, "spins along b": {"Mn": -0.003, "V": -0.001}}}, "ground_state": {"method": "r²SCAN+U", "program": "dft", "energy_above_hull_meV_per_atom": 18, "magnetic_order": "antiferromagnetic"}, "notes_on_the_results": {"notes": ["These values may be far off, even in sign, since it is an insulator whose Mn has 4 of one spin's d orbitals, and none of the other's, over 80% full.", "Spin–orbit coupling is added to the collinear state by second variation. In r²SCAN the spin moments within atomic spheres are Mn ±3.21, V ±0.10 μB. This calculation leaves out the U, so its moments and gap differ from the ground state's. Without spin–orbit coupling, and on a rough k-mesh, the gap is about 1.1 eV.", "The easiest direction comes out as [0.20 0 1]. Spins along b cost 0.57 meV per magnetic atom more, and along [1 0 −0.09], the hardest, 0.59. The barrier between the first two is K = 1.27 MJ/m³.", "In meV per magnetic atom, the energy along b less that along [0.20 0 1] is made of +0.65 from spin–orbit coupling in second variation and −0.08 from the dipolar fields between the atoms (without a sample's shape). Half the change in each element's spin–orbit energy is Mn +0.65, V +0.02, O −0.01. That splits what two elements cause together equally between them, and would add up to the first part if second order were exact.", "Orbital moments are means over a site's atoms, projected on orthogonalised (Löwdin) atomic orbitals, in second variation, and positive where parallel to the atom's spin.", "The dipolar part is summed over the spin density of the run without spin–orbit coupling. It leaves out each atom's field on itself, taking an atom to be all the points that lie nearest to it. With touching spheres as the atoms, it would be −0.06 meV per magnetic atom, in place of −0.08.", "In its projected form, r²SCAN sees the spin density only along the direction that is being tested, so a tilt of the spins away from that direction has no exchange field.", "The finest k-mesh has 288 points, with a smearing of 0.05 eV. The directions are compared by their free energies at that smearing. The PAW data and the cutoff, of 594 eV, are the defaults of the DFT code.", "The remaining notes are on the crystal's structure and ground state.", "Another structure of this formula, one from the Materials Project in space group Imma, lies 13 meV per atom below the crystal."]}, "run_times": {"this_property": ["r²SCAN single point (24 atoms, 36 k-points, spin-polarised): 25 s on 4 vCPUs (Intel Xeon).", "NumPy and SciPy, dipolar sum over the spin density: 20 s on 4 vCPUs (Intel Xeon).", "r²SCAN single point with force-theorem magnetic anisotropy, continued from the converged state, 2 runs (24 atoms, 36 k-points, spin-polarised): 76 s and 4.9 min (288-point k-mesh for the non-self-consistent bands) on 4 vCPUs (Intel Xeon).", "Together these used 28 vCPU-minutes."]}}